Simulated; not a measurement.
{"material": "amorphous Al₃₅Si₂₇Hf₂₃Zr₁₅ oxide", "family": "amorphous high-κ oxides", "design": {"base": "Al", "second": "Si", "second_percent": 27, "third": "Hf", "third_percent": 23, "fourth": "Zr", "fourth_percent": 15, "nitrogen": 0}, "nominal_atomic_percent": {"Al": 12.39, "Hf": 8.14, "O": 64.6, "Si": 9.56, "Zr": 5.31}, "method": "The learned potential PET-MAD-S 1.6 cooled 6 melts of about 98 atoms (starting temperature 3800 to 4400 K) at 83 to 97 K/ps, with its pressure corrected to DFT's, to 45% of their starting temperature, and then to 300 K in a few ps. r²SCAN+rVV10 then relaxed each glass's atoms and volume at 0 K. Springs kept the hot anions from pairing. So fast a quench leaves more disorder than a real glass has, and the composition may really crystallise or unmix. VASP then calculated the cells in r²SCAN+rVV10 at one k-point, without spin. A cell counts as relaxed if no force is over 0.15 eV/Å. A learned potential proposes how the ions follow a strain or a field, and directions in which it slides are pinned. That can leave one cell's modulus a fifth too high. The moduli are Voigt's averages, an upper bound. Neighbours are counted within 1.32 times the cation's usual distance to its three nearest anions, and their means are over the cations. The mean bond length averages each kind of bond's median. The formation energy is from the elements' crystals and molecules, whose runs had their own cutoff and k-meshes, with no correction. The electrons' responses are plain r²SCAN's. The spectrum is of independent electrons on a finer mesh, with the empty bands raised by HSE06's shift. Tauc's line is fitted where α is 30,000 to 200,000 per cm, and no gap is given where it ends well below the cells' lowest transitions. The index is at 633 nm, from ε∞ in a finite field, with that spectrum's dispersion.", "check_against_measurements": {"summary": "Against measurements on dense films and bulk glasses of oxides and oxynitrides, this method's mean error, and its root-mean-square error in a change, were: density 1% low and 5% (45 cases); Young's modulus 18% low and 21% (29 cases); index 1% high and 3% (34 cases); dielectric constant κ 3% low and 37% (76 cases); Tauc gap 13% low and 23% (31 cases, and 1 with no value). Over amorphous materials of all sorts, they were 1% high and 2% for 50 bond lengths, and 1% high and 13% for 53 coordination numbers. No formation energy or thermal conductivity was compared.", "properties": {"density": {"bar": "met", "least_change_taken_as_resolved": "12%"}, "Young's modulus": {"bar": "missed, with an error in a change of 21% (23% among films), against a bar of 11% and 64% for predicting no change", "least_change_taken_as_resolved": "26%"}, "refractive index": {"bar": "missed, with an error in a change of 4.1% among films, against a bar of 3.5% and 19% for predicting no change", "least_change_taken_as_resolved": "7%"}, "dielectric constant κ": {"bar": "missed, with an error in a change of 37% (45% among films), against a bar of 15% and 90% for predicting no change", "least_change_taken_as_resolved": "57%"}, "Tauc gap": {"bar": "missed, with an error in a change of 23%, against a bar of 9% and 39% for predicting no change", "least_change_taken_as_resolved": "26%"}, "mean bond length": {"bar": "missed, with an error in a change of 2.7% among films, against a bar of 2% and 22% for predicting no change", "least_change_taken_as_resolved": "4%"}, "mean coordination number": {"bar": "missed, with an error in a change of 13% (15% among films), against a bar of 10% and 69% for predicting no change", "least_change_taken_as_resolved": "17%"}}}, "density_g_per_cm3": {"mean": 4.853, "standard_error": 0.061, "cells": 6}, "youngs_modulus_gpa": {"mean": 119.466, "standard_error": 2.89, "cells": 4}, "refractive_index": {"mean": 1.806, "standard_error": 0.017, "cells": 4}, "static_dielectric_constant": {"mean": 11.506, "standard_error": 1.242, "cells": 4}, "tauc_gap_ev": {"mean": 5.707, "standard_error": 0.057, "cells": 4}, "mean_coordination": {"mean": 5.024, "standard_error": 0.02, "cells": 6}, "mean_bond_length_angstrom": {"mean": 1.909, "standard_error": 0.002, "cells": 6}, "formation_energy_ev_per_atom": {"mean": -3.315, "standard_error": 0.005, "cells": 6}, "reuss_lower_bound_on_youngs_modulus_gpa": 106.484, "neighbours": {"Al": {"O": {"number": 4.597, "median_distance_angstrom": 1.807}}, "Hf": {"O": {"number": 6.042, "median_distance_angstrom": 2.091}}, "O": {"Al": {"number": 0.876, "median_distance_angstrom": 1.807}, "Hf": {"number": 0.767, "median_distance_angstrom": 2.091}, "Si": {"number": 0.601, "median_distance_angstrom": 1.632}, "Zr": {"number": 0.508, "median_distance_angstrom": 2.138}}, "Si": {"O": {"number": 4.054, "median_distance_angstrom": 1.632}}, "Zr": {"O": {"number": 6.194, "median_distance_angstrom": 2.138}}}, "spectrum": {"note": "Near and below the gap it includes the defect states that so fast a quench leaves.", "photon_energy_ev": [4.7, 5.2, 5.7, 6.2, 6.7, 7.2, 7.7, 8.2, 8.7], "epsilon_2": [0.0, 0.002, 0.028, 0.216, 0.643, 1.47, 2.165, 2.691, 2.928]}, "notes_on_the_results": {"remarks": ["Cell 3 gave no elastic constants. They came out unstable, which this method's noise can cause.", "Cell 4 gave no elastic constants. They came out unstable, which this method's noise can cause.", "HSE06's highest filled and lowest empty levels at Γ, which may be a defect's, lie 5.15, 5.02, 5.51, 5.57 eV apart in the cells. It puts the six levels on each side of the gap 1.22 eV further apart, on average, than r²SCAN does.", "Tauc's line is fitted to the cells' mean r²SCAN spectrum of independent electrons, raised by that much, where α is 30,000 to 200,000 cm⁻¹. α first reaches 10,000 cm⁻¹ at 5.95 eV and 100,000 cm⁻¹ at 6.75 eV.", "The cells' own indices are 1.793, 1.854, 1.798, 1.779, and those cells' mean density is 4.829 g/cm³."]}, "run_times": ["melt and quench on the learned potential PET-MAD-S 1.6 (with VASP's single points, to correct its pressure), 6 runs (96 to 99 atoms): 6,028 to 8,224 s each on 4 vCPUs (AMD EPYC).", "r²SCAN+rVV10 relaxation in VASP, 6 runs (96 to 99 atoms): 416 to 603 s each on 16 vCPUs (AMD EPYC, Intel Xeon).", "r²SCAN response to a field in VASP, 4 runs (96 to 99 atoms): 1,099 to 1,766 s each on 16 vCPUs (AMD EPYC, Intel Xeon).", "r²SCAN+rVV10 force constants in VASP, 4 runs (96 to 99 atoms): 587 to 779 s each on 16 vCPUs (AMD EPYC).", "r²SCAN+rVV10 elastic constants in VASP, 4 runs (96 to 99 atoms): 638 to 2,287 s each on 16 vCPUs (AMD EPYC, Intel Xeon).", "HSE06 levels in VASP, 4 runs (96 to 99 atoms): 180 to 240 s each on 16 vCPUs (AMD EPYC, Intel Xeon).", "r²SCAN optical spectrum in VASP, 4 runs (96 to 99 atoms): 575 to 1,017 s each on 16 vCPUs (AMD EPYC).", "r²SCAN+rVV10 elastic constants in VASP, with no result, 2 runs: 1,057 to 1,132 s each on 16 vCPUs (AMD EPYC)."]}